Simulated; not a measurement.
{"formula": "InS", "space_group": "P6_3/mmc", "property": "phonon spectrum", "method": {"name": "harmonic phonons by finite displacements in r²SCAN+rVV10", "program": "The DFT code for the forces and phonopy 4.13 for the interpolation, with our own scripts for the force constants and sums", "known_error": "In our tests of r²SCAN on insulators without moments, the highest optical frequency at Γ, without any longitudinal shift, was typically 1.3% from the measured one (91 crystals) and the entropy at 298 K 1.2% (62), with nine in ten within about 6 and 4%, but one soft polar mode was 30% too low."}, "notes": ["The force constants are from frozen waves at 8 distinct wavevectors, on a superlattice that is at least 15 Å across.", "The LO–TO splitting is from Born charges and ε∞ found by perturbation theory with r²SCAN.", "The optical frequencies at Γ are without the shift of the longitudinal modes.", "The sums over the modes are given whether or not the crystal survives to each temperature, and leave out anharmonicity and thermal expansion.", "An instability between the calculated wavevectors could be missed, as could a weak one to a uniform strain.", "The Debye temperature is that of a Debye spectrum with the same mean frequency, and can lie far from the usual one, which rests on the sound waves.", "The dispersion's lines are in the reciprocal axes of the conventional cell, and run from Γ up to the wave that doubles the primitive cell. A point with * is interpolated, which is least sure for the lowest branches, and can make a real mode imaginary. At ζ = 0 the longitudinal modes have their shift for that direction.", "The remaining notes are on the crystal's structure and ground state.", "The gap in r²SCAN+rVV10 is typically 20 to 30% too narrow, by our tests."], "structure": {"cell": {"a": 3.869, "c": 16.212}, "sites": [["In", "4e", 0, 0, 0.164], ["S", "4f", "1/3", "2/3", 0.0917]], "relaxed_in": "r²SCAN+rVV10", "starting_structure": "a calculated one from the Alexandria database"}, "values": {"has_imaginary_modes": false, "highest_frequency_cm-1": 325, "optical_frequencies_at_gamma_cm-1": [22, 22, 35, 44, 44, 47, 47, 137, 143, 254, 254, 256, 256, 260, 260, 262, 262, 265, 289, 291, 296], "highest_longitudinal_frequency_at_gamma_cm-1": 316, "frequencies_at_zone_boundary_cm-1": {"A": [15, 15, 15, 15, 24, 24, 45, 45, 45, 45, 140, 140, 255, 255, 255, 255, 261, 261, 261, 261, 285, 285, 295, 295], "M": [54, 55, 59, 62, 76, 77, 80, 81, 118, 120, 154, 155, 261, 265, 265, 266, 267, 268, 271, 272, 301, 302, 324, 324], "L": [54, 54, 60, 60, 76, 76, 81, 81, 119, 119, 155, 155, 263, 263, 266, 266, 268, 268, 272, 272, 302, 302, 324, 324]}, "dispersion_cm-1": {"(ζ, 0, 0)": {"ζ = 0": [0, 0, 0, 22, 22, 35, 44, 44, 47, 47, 137, 143, 254, 254, 256, 260, 260, 262, 262, 265, 289, 291, 296, 316], "ζ = 1/8*": [20, 26, 34, 35, 51, 52, 54, 55, 67, 70, 136, 141, 251, 253, 256, 258, 262, 264, 279, 280, 289, 292, 296, 318], "ζ = 1/4": [38, 45, 47, 52, 65, 67, 75, 81, 94, 98, 141, 144, 247, 250, 261, 262, 266, 268, 273, 279, 297, 303, 315, 321], "ζ = 3/8*": [48, 54, 57, 61, 73, 75, 77, 85, 111, 114, 149, 154, 254, 259, 264, 265, 267, 270, 271, 271, 302, 304, 323, 324], "ζ = 1/2": [54, 55, 59, 62, 76, 77, 80, 81, 118, 120, 154, 155, 261, 265, 265, 266, 267, 268, 271, 272, 301, 302, 324, 324]}, "(ζ, ζ, 0)": {"ζ = 0": [0, 0, 0, 22, 22, 35, 44, 44, 47, 47, 137, 143, 254, 254, 256, 260, 260, 262, 262, 265, 289, 291, 296, 316], "ζ = 1/6*": [42, 44, 62, 65, 73, 77, 78, 80, 96, 101, 143, 144, 248, 249, 267, 267, 269, 271, 275, 282, 297, 303, 314, 318], "ζ = 1/4": [50, 55, 66, 72, 87, 88, 94, 96, 111, 113, 150, 152, 256, 256, 262, 264, 278, 282, 288, 290, 299, 302, 315, 317], "ζ = 1/3*": [52, 60, 67, 67, 94, 94, 104, 104, 114, 114, 151, 156, 259, 259, 260, 260, 281, 287, 299, 299, 301, 301, 312, 314], "ζ = 1/2": [54, 55, 59, 62, 76, 77, 80, 81, 118, 120, 154, 155, 261, 265, 265, 266, 267, 268, 271, 272, 301, 302, 324, 324]}, "(0, 0, ζ)": {"ζ = 0": [0, 0, 0, 22, 22, 35, 44, 44, 47, 47, 137, 143, 254, 254, 256, 256, 260, 260, 262, 262, 283, 289, 291, 296], "ζ = 1/8*": [4, 4, 7, 21, 21, 35, 44, 44, 47, 47, 137, 143, 254, 254, 256, 256, 260, 260, 262, 262, 283, 288, 292, 296], "ζ = 1/4*": [8, 8, 13, 20, 20, 32, 44, 44, 46, 46, 138, 142, 255, 255, 256, 256, 260, 260, 261, 261, 283, 287, 293, 296], "ζ = 3/8*": [11, 11, 18, 18, 19, 29, 45, 45, 46, 46, 139, 141, 255, 255, 256, 256, 260, 260, 261, 261, 284, 286, 294, 295], "ζ = 1/2": [15, 15, 15, 15, 24, 24, 45, 45, 45, 45, 140, 140, 255, 255, 255, 255, 261, 261, 261, 261, 285, 285, 295, 295]}}, "density_of_states": {"bin_width_cm-1": 20, "percent_of_modes": [0, 3, 10, 12, 10, 6, 1, 7, 0, 0, 0, 0, 9, 21, 7, 11, 3]}, "mean_frequency_cm-1": 183, "mean_frequency_by_element_cm-1": {"In": 119, "S": 247}, "debye_temperature_of_the_mean_frequency_K": 351, "widest_gap_cm-1": 91, "branch_groups": [{"branches": 10, "range_cm-1": [0, 120], "kinetic_energy_percent": {"In": 83, "S": 17}}, {"branches": 2, "range_cm-1": [136, 156], "kinetic_energy_percent": {"In": 76, "S": 24}}, {"branches": 12, "range_cm-1": [247, 325], "kinetic_energy_percent": {"S": 82, "In": 18}}], "zero_point_energy_meV_per_atom": 34.1, "vibrational_free_energy_meV_per_atom": {"50 K": 33, "100 K": 28, "200 K": 8, "298 K": -23, "600 K": -159, "1000 K": -399}, "vibrational_entropy_J_per_K_mol_atoms": {"50 K": 5.3, "100 K": 13.1, "200 K": 25.6, "298 K": 34.4, "600 K": 51.1, "1000 K": 63.7}, "isochoric_heat_capacity_J_per_K_mol_atoms": {"50 K": 8.1, "100 K": 14.6, "200 K": 21.0, "298 K": 23.0, "600 K": 24.4, "1000 K": 24.8}, "isochoric_specific_heat_at_298_K_J_per_g_K": 0.313, "mean_on_site_force_constant_N_per_m": {"In": 141, "S": 127}, "rms_displacement_along_one_axis_at_298_K_Å": {"In": 0.117, "S": 0.114}, "rms_displacement_along_one_axis_at_0_K_Å": {"In": 0.043, "S": 0.053}, "rms_displacement_by_axis_at_298_K_Å": {"In": {"c": 0.131, "perpendicular to c": 0.11}, "S": {"c": 0.127, "perpendicular to c": 0.107}}}, "measured": ["Measured on InS (Pnnm): heat capacity 49.5 J/(mol K).", "Measured on InS (Pnnm): heat capacity 11.502 cal/(mol K) (298 K).", "Measured on InS (Pnnm): highest zone-centre phonon 317.6 cm⁻¹ (single crystal, 300 K, Raman scattering).", "Measured on InS (Pnnm): standard entropy 16.5 cal/(mol K) (298 K).", "Measured on InS (Pnnm): standard entropy 67 J/(mol K) (298.15 K)."], "ground_state": {"method": "r²SCAN+rVV10", "program": "dft", "energy_above_hull_meV_per_atom": 15, "magnetic_order": "none"}, "notes_on_the_results": {"notes": ["The zone's boundary is listed only where a wave doubles the cell. The softest mode there has 79% of its kinetic energy on In and 21% on S, and moves the atoms mostly perpendicular to c.", "The remaining notes are on the crystal's structure and ground state.", "The crystal lies 15 meV per atom above another structure of this formula, a measured one (COD 1540925) in space group Pnnm."]}, "run_times": {"this_property": ["r²SCAN+rVV10 single point (8 atoms, 128 k-points): 9 s on 4 vCPUs (AMD EPYC).", "r²SCAN+rVV10 single point, 28 runs: from 6 s (8 atoms, 128 k-points) to 32 s (32 atoms, 32 k-points) on 16 vCPUs (AMD EPYC), summing to 8.9 min.", "r²SCAN DFPT permittivity and Born charges with their ground state (8 atoms, 128 k-points, 784-point k-mesh for the density and further k-points of its own for the field's response): 37 s on 16 vCPUs (AMD EPYC).", "phonopy, phonon spectrum and thermal properties from given force constants (8 atoms): 2 s on 4 vCPUs (Intel Xeon).", "phonopy, phonon density of states from given force constants (8 atoms): 2 s on 4 vCPUs (Intel Xeon).", "phonopy, phonon dispersion from given force constants (8 atoms): 1 s on 4 vCPUs (Intel Xeon).", "Together these used 2.6 vCPU-hours."]}}